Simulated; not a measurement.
{"series": "A film of a wurtzite-type crystal (0001), 8 cation planes thick, at the polar bulk's lattice, between Hf-ended HfN(111) electrodes", "what_changes": "the film", "about": "These values are gathered from the members' own records, and the series may have further members that aren't given here. A pair of members is compared in the methods that have both. The methods disagree on it if two put it in opposite orders, each by more than any stated margin, and it's otherwise too close to tell if one is within that margin. Signs are counted likewise. A percentage is null where the mean size is within the margin. Agreement between methods doesn't show that they're right.", "quantities": [{"quantity": "the electron barrier with the polarisation pointing away from the electrode, where HSE06 was also run in the whole stack, in eV", "methods_and_checks": ["Each is a shorted, periodic stack at 0 K, relaxed in r²SCAN+rVV10 in VASP from one domain, with interfaces that the learned potential PET-MAD proposed. The other methods are single points on that structure. The electrodes are strained onto the film, by amounts and in cells that can differ between members. An alloy is one ordered arrangement. A stack with an electrode of pure Fe, Co or Ni has collinear spin, and any other has no spin, even if it's magnetic. A barrier is the distance from the Fermi level to the film's band edge, extrapolated to its outermost cations along the straight line of the electrostatic potential at its middle's atoms, whose slope is the field. In a polar (001) fluorite that line is fitted with a tail from each face, which falls to 31% a plane, so its field is the one that the middle would have without the faces' distortions. The values with HSE06's edges are r²SCAN+rVV10's, moved by HSE06's shift of the edge in the film's bulk, so for one bulk their changes are r²SCAN+rVV10's own. These ideal interfaces miss our marks against measured ones, which are rough, oxidised and full of defects. Our 52 barriers with HSE06's edges are a mean of 0.6 eV (28%) off, counting three that we couldn't calculate as wholly wrong, and their changes between electrodes 0.47 eV (94%), with 71% of signs right. In GaN the Fermi level always came out too near the valence band, by up to 1.2 eV. In our own tests, HSE06 in the whole stack differed from its edges alone by a mean of 0.15 eV, and by up to 0.7 (25%). An electrode twice as thick moved two stacks' barriers by up to 0.07 eV (3%), and Quantum ESPRESSO matched VASP's PBEsol barriers to a mean of 0.01 eV (under 1%). Faces of nearly the same energy can have very different barriers, and the search can miss a lower one. Between HfO₂, Hf₀.₅Zr₀.₅O₂ and ZrO₂ on one electrode, beyond the usual shift between those films, 30% of the barriers differed by over 0.25 eV (14% of their mean), and the worst by 2.5 eV, which can reverse the change on switching. So such a difference may come from the face that was found, and not from the film or electrode."], "members": [{"member": "AlN", "note": "Its cell has 8 Å², with an electrode strained by up to 3%.", "HSE06's edges on r²SCAN+rVV10's line-up": 0.75, "HSE06 in the whole stack": 0.8}, {"member": "Al₀.₆₇Sc₀.₃₃N", "note": "Its cell has 28 Å², with an electrode strained by up to 2%. It has doubts on carriers that may spill into the film in r²SCAN+rVV10.", "HSE06's edges on r²SCAN+rVV10's line-up": 1.03, "HSE06 in the whole stack": 1.05}], "agreement": {"margin": 0.05, "HSE06 in the whole stack against HSE06's edges on r²SCAN+rVV10's line-up": {"on_each_member's_sign": {"agree": 2, "disagree": 0}, "on_each_pair's_order": {"agree": 1, "disagree": 0}, "mean_difference": 0.035, "mean_absolute_difference_as_percent_of_the_mean_size": 3.9, "mean_absolute_difference_in_changes_between_members_as_percent_of_their_mean_size": 10.7}}}, {"quantity": "the electron barrier with the polarisation pointing towards the electrode, where HSE06 was also run in the whole stack, in eV", "methods_and_checks": ["Each is a shorted, periodic stack at 0 K, relaxed in r²SCAN+rVV10 in VASP from one domain, with interfaces that the learned potential PET-MAD proposed. The other methods are single points on that structure. The electrodes are strained onto the film, by amounts and in cells that can differ between members. An alloy is one ordered arrangement. A stack with an electrode of pure Fe, Co or Ni has collinear spin, and any other has no spin, even if it's magnetic. A barrier is the distance from the Fermi level to the film's band edge, extrapolated to its outermost cations along the straight line of the electrostatic potential at its middle's atoms, whose slope is the field. In a polar (001) fluorite that line is fitted with a tail from each face, which falls to 31% a plane, so its field is the one that the middle would have without the faces' distortions. The values with HSE06's edges are r²SCAN+rVV10's, moved by HSE06's shift of the edge in the film's bulk, so for one bulk their changes are r²SCAN+rVV10's own. These ideal interfaces miss our marks against measured ones, which are rough, oxidised and full of defects. Our 52 barriers with HSE06's edges are a mean of 0.6 eV (28%) off, counting three that we couldn't calculate as wholly wrong, and their changes between electrodes 0.47 eV (94%), with 71% of signs right. In GaN the Fermi level always came out too near the valence band, by up to 1.2 eV. In our own tests, HSE06 in the whole stack differed from its edges alone by a mean of 0.15 eV, and by up to 0.7 (25%). An electrode twice as thick moved two stacks' barriers by up to 0.07 eV (3%), and Quantum ESPRESSO matched VASP's PBEsol barriers to a mean of 0.01 eV (under 1%). Faces of nearly the same energy can have very different barriers, and the search can miss a lower one. Between HfO₂, Hf₀.₅Zr₀.₅O₂ and ZrO₂ on one electrode, beyond the usual shift between those films, 30% of the barriers differed by over 0.25 eV (14% of their mean), and the worst by 2.5 eV, which can reverse the change on switching. So such a difference may come from the face that was found, and not from the film or electrode."], "members": [{"member": "AlN", "note": "Its cell has 8 Å², with an electrode strained by up to 3%.", "HSE06's edges on r²SCAN+rVV10's line-up": 2.39, "HSE06 in the whole stack": 2.53}, {"member": "Al₀.₆₇Sc₀.₃₃N", "note": "Its cell has 28 Å², with an electrode strained by up to 2%. It has doubts on carriers that may spill into the film in r²SCAN+rVV10.", "HSE06's edges on r²SCAN+rVV10's line-up": 0.57, "HSE06 in the whole stack": 0.44}], "agreement": {"margin": 0.05, "HSE06 in the whole stack against HSE06's edges on r²SCAN+rVV10's line-up": {"on_each_member's_sign": {"agree": 2, "disagree": 0}, "on_each_pair's_order": {"agree": 1, "disagree": 0}, "mean_difference": 0.005, "mean_absolute_difference_as_percent_of_the_mean_size": 9.1, "mean_absolute_difference_in_changes_between_members_as_percent_of_their_mean_size": 14.8}}}, {"quantity": "the electron barrier at the top electrode, with the polarisation pointing towards it, with HSE06's band edges, in eV", "methods_and_checks": ["Each is a shorted, periodic stack at 0 K, relaxed in r²SCAN+rVV10 in VASP from one domain, with interfaces that the learned potential PET-MAD proposed. The other methods are single points on that structure. The electrodes are strained onto the film, by amounts and in cells that can differ between members. An alloy is one ordered arrangement. A stack with an electrode of pure Fe, Co or Ni has collinear spin, and any other has no spin, even if it's magnetic. A barrier is the distance from the Fermi level to the film's band edge, extrapolated to its outermost cations along the straight line of the electrostatic potential at its middle's atoms, whose slope is the field. In a polar (001) fluorite that line is fitted with a tail from each face, which falls to 31% a plane, so its field is the one that the middle would have without the faces' distortions. The values with HSE06's edges are r²SCAN+rVV10's, moved by HSE06's shift of the edge in the film's bulk, so for one bulk their changes are r²SCAN+rVV10's own. These ideal interfaces miss our marks against measured ones, which are rough, oxidised and full of defects. Our 52 barriers with HSE06's edges are a mean of 0.6 eV (28%) off, counting three that we couldn't calculate as wholly wrong, and their changes between electrodes 0.47 eV (94%), with 71% of signs right. In GaN the Fermi level always came out too near the valence band, by up to 1.2 eV. In our own tests, HSE06 in the whole stack differed from its edges alone by a mean of 0.15 eV, and by up to 0.7 (25%). An electrode twice as thick moved two stacks' barriers by up to 0.07 eV (3%), and Quantum ESPRESSO matched VASP's PBEsol barriers to a mean of 0.01 eV (under 1%). Faces of nearly the same energy can have very different barriers, and the search can miss a lower one. Between HfO₂, Hf₀.₅Zr₀.₅O₂ and ZrO₂ on one electrode, beyond the usual shift between those films, 30% of the barriers differed by over 0.25 eV (14% of their mean), and the worst by 2.5 eV, which can reverse the change on switching. So such a difference may come from the face that was found, and not from the film or electrode."]}, {"quantity": "the electron barrier at the top electrode, with the polarisation pointing towards it, in eV", "methods_and_checks": ["Each is a shorted, periodic stack at 0 K, relaxed in r²SCAN+rVV10 in VASP from one domain, with interfaces that the learned potential PET-MAD proposed. The other methods are single points on that structure. The electrodes are strained onto the film, by amounts and in cells that can differ between members. An alloy is one ordered arrangement. A stack with an electrode of pure Fe, Co or Ni has collinear spin, and any other has no spin, even if it's magnetic. A barrier is the distance from the Fermi level to the film's band edge, extrapolated to its outermost cations along the straight line of the electrostatic potential at its middle's atoms, whose slope is the field. In a polar (001) fluorite that line is fitted with a tail from each face, which falls to 31% a plane, so its field is the one that the middle would have without the faces' distortions. These ideal interfaces miss our marks against measured ones, which are rough, oxidised and full of defects. Our 52 barriers with HSE06's edges are a mean of 0.6 eV (28%) off, counting three that we couldn't calculate as wholly wrong, and their changes between electrodes 0.47 eV (94%), with 71% of signs right. In GaN the Fermi level always came out too near the valence band, by up to 1.2 eV. In our own tests, HSE06 in the whole stack differed from its edges alone by a mean of 0.15 eV, and by up to 0.7 (25%). An electrode twice as thick moved two stacks' barriers by up to 0.07 eV (3%), and Quantum ESPRESSO matched VASP's PBEsol barriers to a mean of 0.01 eV (under 1%). Faces of nearly the same energy can have very different barriers, and the search can miss a lower one. Between HfO₂, Hf₀.₅Zr₀.₅O₂ and ZrO₂ on one electrode, beyond the usual shift between those films, 30% of the barriers differed by over 0.25 eV (14% of their mean), and the worst by 2.5 eV, which can reverse the change on switching. So such a difference may come from the face that was found, and not from the film or electrode."]}, {"quantity": "the electron barrier at the top electrode, with the polarisation pointing away from it, with HSE06's band edges, in eV", "methods_and_checks": ["Each is a shorted, periodic stack at 0 K, relaxed in r²SCAN+rVV10 in VASP from one domain, with interfaces that the learned potential PET-MAD proposed. The other methods are single points on that structure. The electrodes are strained onto the film, by amounts and in cells that can differ between members. An alloy is one ordered arrangement. A stack with an electrode of pure Fe, Co or Ni has collinear spin, and any other has no spin, even if it's magnetic. A barrier is the distance from the Fermi level to the film's band edge, extrapolated to its outermost cations along the straight line of the electrostatic potential at its middle's atoms, whose slope is the field. In a polar (001) fluorite that line is fitted with a tail from each face, which falls to 31% a plane, so its field is the one that the middle would have without the faces' distortions. The values with HSE06's edges are r²SCAN+rVV10's, moved by HSE06's shift of the edge in the film's bulk, so for one bulk their changes are r²SCAN+rVV10's own. These ideal interfaces miss our marks against measured ones, which are rough, oxidised and full of defects. Our 52 barriers with HSE06's edges are a mean of 0.6 eV (28%) off, counting three that we couldn't calculate as wholly wrong, and their changes between electrodes 0.47 eV (94%), with 71% of signs right. In GaN the Fermi level always came out too near the valence band, by up to 1.2 eV. In our own tests, HSE06 in the whole stack differed from its edges alone by a mean of 0.15 eV, and by up to 0.7 (25%). An electrode twice as thick moved two stacks' barriers by up to 0.07 eV (3%), and Quantum ESPRESSO matched VASP's PBEsol barriers to a mean of 0.01 eV (under 1%). Faces of nearly the same energy can have very different barriers, and the search can miss a lower one. Between HfO₂, Hf₀.₅Zr₀.₅O₂ and ZrO₂ on one electrode, beyond the usual shift between those films, 30% of the barriers differed by over 0.25 eV (14% of their mean), and the worst by 2.5 eV, which can reverse the change on switching. So such a difference may come from the face that was found, and not from the film or electrode."], "members": [{"member": "AlN", "note": "Its cell has 8 Å², with an electrode strained by up to 3%.", "HSE06's edges on r²SCAN+rVV10's line-up": 0.75}, {"member": "Al₀.₆₇Sc₀.₃₃N", "note": "Its cell has 28 Å², with an electrode strained by up to 2%. It has doubts on carriers that may spill into the film in r²SCAN+rVV10.", "HSE06's edges on r²SCAN+rVV10's line-up": 1.03}, {"member": "Al₀.₇₅Y₀.₂₅N", "note": "Its cell has 37 Å², with an electrode strained by up to 5%.", "HSE06's edges on r²SCAN+rVV10's line-up": 0.71}, {"member": "GaN", "note": "Its cell has 9 Å², with an electrode strained by up to 0%. The film is reconstructed at the face that the polarisation points towards, which can move a barrier by several tenths of an eV. It has doubts on carriers that may spill into the film in r²SCAN+rVV10. ", "HSE06's edges on r²SCAN+rVV10's line-up": 1.71}, {"member": "Ga₀.₆₇Sc₀.₃₃N", "note": "Its cell has 28 Å², with an electrode strained by up to 4%. It has doubts on the k-mesh. ", "HSE06's edges on r²SCAN+rVV10's line-up": 1.73}, {"member": "ZnO", "note": "Its cell has 9 Å², with an electrode strained by up to 1%. The film is reconstructed at the face that the polarisation points towards, which can move a barrier by several tenths of an eV. It has doubts on the k-mesh and carriers that may spill into the film in r²SCAN+rVV10. ", "HSE06's edges on r²SCAN+rVV10's line-up": 0.37}, {"member": "Zn₀.₆₇Mg₀.₃₃O", "note": "Its cell has 27 Å², with an electrode strained by up to 1%. It has doubts on the k-mesh. "}]}, {"quantity": "the electron barrier at the top electrode, with the polarisation pointing away from it, in eV", "methods_and_checks": ["Each is a shorted, periodic stack at 0 K, relaxed in r²SCAN+rVV10 in VASP from one domain, with interfaces that the learned potential PET-MAD proposed. The other methods are single points on that structure. The electrodes are strained onto the film, by amounts and in cells that can differ between members. An alloy is one ordered arrangement. A stack with an electrode of pure Fe, Co or Ni has collinear spin, and any other has no spin, even if it's magnetic. A barrier is the distance from the Fermi level to the film's band edge, extrapolated to its outermost cations along the straight line of the electrostatic potential at its middle's atoms, whose slope is the field. In a polar (001) fluorite that line is fitted with a tail from each face, which falls to 31% a plane, so its field is the one that the middle would have without the faces' distortions. These ideal interfaces miss our marks against measured ones, which are rough, oxidised and full of defects. Our 52 barriers with HSE06's edges are a mean of 0.6 eV (28%) off, counting three that we couldn't calculate as wholly wrong, and their changes between electrodes 0.47 eV (94%), with 71% of signs right. In GaN the Fermi level always came out too near the valence band, by up to 1.2 eV. In our own tests, HSE06 in the whole stack differed from its edges alone by a mean of 0.15 eV, and by up to 0.7 (25%). An electrode twice as thick moved two stacks' barriers by up to 0.07 eV (3%), and Quantum ESPRESSO matched VASP's PBEsol barriers to a mean of 0.01 eV (under 1%). Faces of nearly the same energy can have very different barriers, and the search can miss a lower one. Between HfO₂, Hf₀.₅Zr₀.₅O₂ and ZrO₂ on one electrode, beyond the usual shift between those films, 30% of the barriers differed by over 0.25 eV (14% of their mean), and the worst by 2.5 eV, which can reverse the change on switching. So such a difference may come from the face that was found, and not from the film or electrode."]}, {"quantity": "the upward polarisation in the film's middle, as a share of the bulk's at the same strain, after relaxing from the upward state", "methods_and_checks": ["Each is a shorted, periodic stack at 0 K, relaxed in r²SCAN+rVV10 in VASP from one domain, with interfaces that the learned potential PET-MAD proposed. The other methods are single points on that structure. The electrodes are strained onto the film, by amounts and in cells that can differ between members. An alloy is one ordered arrangement. A stack with an electrode of pure Fe, Co or Ni has collinear spin, and any other has no spin, even if it's magnetic. The barriers' changes on switching also miss our mark. Eight are a mean of 0.7 eV (130%) from measured ones, which is worse than guessing no change. SrRuO₃'s screening length on BaTiO₃ is 2.1 and 3.4 times two measured ones. An electrode twice as thick moved two stacks' changes by 0.05 eV (14 and 10%). Faces of nearly the same energy can have very different barriers, and the search can miss a lower one. Between HfO₂, Hf₀.₅Zr₀.₅O₂ and ZrO₂ on one electrode, beyond the usual shift between those films, 30% of the barriers differed by over 0.25 eV (14% of their mean), and the worst by 2.5 eV, which can reverse the change on switching. So such a difference may come from the face that was found, and not from the film or electrode."], "members": [{"member": "AlN", "note": "Its cell has 8 Å², with an electrode strained by up to 3%.", "r²SCAN+rVV10": 1.03}, {"member": "Al₀.₆₇Sc₀.₃₃N", "note": "Its cell has 28 Å², with an electrode strained by up to 2%. It has doubts on carriers that may spill into the film in r²SCAN+rVV10.", "r²SCAN+rVV10": 0.97}, {"member": "Al₀.₇₅Y₀.₂₅N", "note": "Its cell has 37 Å², with an electrode strained by up to 5%.", "r²SCAN+rVV10": 1.01}, {"member": "GaN", "note": "Its cell has 9 Å², with an electrode strained by up to 0%. The film is reconstructed at the face that the polarisation points towards, which can move a barrier by several tenths of an eV. It has doubts on carriers that may spill into the film in r²SCAN+rVV10. ", "r²SCAN+rVV10": 0.97}, {"member": "Ga₀.₆₇Sc₀.₃₃N", "note": "Its cell has 28 Å², with an electrode strained by up to 4%. It has doubts on the k-mesh. ", "r²SCAN+rVV10": 1.01}, {"member": "ZnO", "note": "Its cell has 9 Å², with an electrode strained by up to 1%. The film is reconstructed at the face that the polarisation points towards, which can move a barrier by several tenths of an eV. It has doubts on the k-mesh and carriers that may spill into the film in r²SCAN+rVV10. ", "r²SCAN+rVV10": 1.0}, {"member": "Zn₀.₆₇Mg₀.₃₃O", "note": "Its cell has 27 Å², with an electrode strained by up to 1%. It has doubts on the k-mesh. ", "r²SCAN+rVV10": 0.96}]}, {"quantity": "the top electrode's electron barrier with the polarisation pointing away from it, less that with it pointing towards it, in eV", "methods_and_checks": ["Each is a shorted, periodic stack at 0 K, relaxed in r²SCAN+rVV10 in VASP from one domain, with interfaces that the learned potential PET-MAD proposed. The other methods are single points on that structure. The electrodes are strained onto the film, by amounts and in cells that can differ between members. An alloy is one ordered arrangement. A stack with an electrode of pure Fe, Co or Ni has collinear spin, and any other has no spin, even if it's magnetic. A barrier is the distance from the Fermi level to the film's band edge, extrapolated to its outermost cations along the straight line of the electrostatic potential at its middle's atoms, whose slope is the field. In a polar (001) fluorite that line is fitted with a tail from each face, which falls to 31% a plane, so its field is the one that the middle would have without the faces' distortions. A cubic electrode on a perovskite starts from one registry in both polarities, and otherwise each polarity has its own lowest interfaces. A change in their bonding can outweigh the imperfect screening, and reverse the sign. The barriers' changes on switching also miss our mark. Eight are a mean of 0.7 eV (130%) from measured ones, which is worse than guessing no change. SrRuO₃'s screening length on BaTiO₃ is 2.1 and 3.4 times two measured ones. An electrode twice as thick moved two stacks' changes by 0.05 eV (14 and 10%). Faces of nearly the same energy can have very different barriers, and the search can miss a lower one. Between HfO₂, Hf₀.₅Zr₀.₅O₂ and ZrO₂ on one electrode, beyond the usual shift between those films, 30% of the barriers differed by over 0.25 eV (14% of their mean), and the worst by 2.5 eV, which can reverse the change on switching. So such a difference may come from the face that was found, and not from the film or electrode."]}, {"quantity": "the top electrode's effective screening length, in Å", "methods_and_checks": ["Each is a shorted, periodic stack at 0 K, relaxed in r²SCAN+rVV10 in VASP from one domain, with interfaces that the learned potential PET-MAD proposed. The other methods are single points on that structure. The electrodes are strained onto the film, by amounts and in cells that can differ between members. An alloy is one ordered arrangement. A stack with an electrode of pure Fe, Co or Ni has collinear spin, and any other has no spin, even if it's magnetic. A barrier is the distance from the Fermi level to the film's band edge, extrapolated to its outermost cations along the straight line of the electrostatic potential at its middle's atoms, whose slope is the field. In a polar (001) fluorite that line is fitted with a tail from each face, which falls to 31% a plane, so its field is the one that the middle would have without the faces' distortions. The effective screening length is ε₀ times the barrier's change on switching, over the displacement field's. A cubic electrode on a perovskite starts from one registry in both polarities, and otherwise each polarity has its own lowest interfaces. A change in their bonding can outweigh the imperfect screening, and reverse the sign. The barriers' changes on switching also miss our mark. Eight are a mean of 0.7 eV (130%) from measured ones, which is worse than guessing no change. SrRuO₃'s screening length on BaTiO₃ is 2.1 and 3.4 times two measured ones. An electrode twice as thick moved two stacks' changes by 0.05 eV (14 and 10%). Faces of nearly the same energy can have very different barriers, and the search can miss a lower one. Between HfO₂, Hf₀.₅Zr₀.₅O₂ and ZrO₂ on one electrode, beyond the usual shift between those films, 30% of the barriers differed by over 0.25 eV (14% of their mean), and the worst by 2.5 eV, which can reverse the change on switching. So such a difference may come from the face that was found, and not from the film or electrode."]}, {"quantity": "the field along the polarisation, in MV/cm", "methods_and_checks": ["Each is a shorted, periodic stack at 0 K, relaxed in r²SCAN+rVV10 in VASP from one domain, with interfaces that the learned potential PET-MAD proposed. The other methods are single points on that structure. The electrodes are strained onto the film, by amounts and in cells that can differ between members. An alloy is one ordered arrangement. A stack with an electrode of pure Fe, Co or Ni has collinear spin, and any other has no spin, even if it's magnetic. A barrier is the distance from the Fermi level to the film's band edge, extrapolated to its outermost cations along the straight line of the electrostatic potential at its middle's atoms, whose slope is the field. In a polar (001) fluorite that line is fitted with a tail from each face, which falls to 31% a plane, so its field is the one that the middle would have without the faces' distortions. A cubic electrode on a perovskite starts from one registry in both polarities, and otherwise each polarity has its own lowest interfaces. A change in their bonding can outweigh the imperfect screening, and reverse the sign. The barriers' changes on switching also miss our mark. Eight are a mean of 0.7 eV (130%) from measured ones, which is worse than guessing no change. SrRuO₃'s screening length on BaTiO₃ is 2.1 and 3.4 times two measured ones. An electrode twice as thick moved two stacks' changes by 0.05 eV (14 and 10%). Faces of nearly the same energy can have very different barriers, and the search can miss a lower one. Between HfO₂, Hf₀.₅Zr₀.₅O₂ and ZrO₂ on one electrode, beyond the usual shift between those films, 30% of the barriers differed by over 0.25 eV (14% of their mean), and the worst by 2.5 eV, which can reverse the change on switching. So such a difference may come from the face that was found, and not from the film or electrode."]}]}